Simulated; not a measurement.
{"formula": "SrRuP", "space_group": "P4/nmm", "property": "Bader charges", "method": {"name": "r²SCAN+rVV10, with Bader's analysis of the density", "program": "our DFT code", "known_error": "In our tests on over 100 crystals, our DFT code's and VASP's mean charges of an element differed by 0.01 e in the median, and by about 0.3 e at most, in perchlorates, where our DFT code's match a calculation with all the electrons."}, "notes": ["A Bader charge is not an oxidation state: in a salt it's usually smaller, and in an alloy it also counts how the atoms share the space.", "Our own script averages the atoms' charges, and gives any maximum of the density on a bond between two like atoms of a non-metal or metalloid to those atoms.", "Electrons between the atoms, as in an electride, count as an atom's unless the density has a maximum there."], "structure": {"origin_choice": 2, "cell": {"a": 4.008, "c": 8.976}, "sites": [["Sr", "2c", 0.25, 0.25, 0.298], ["Ru", "2a", 0.75, 0.25, 0], ["P", "2c", 0.25, 0.25, 0.8686]], "relaxed_in": "r²SCAN+rVV10", "starting_structure": "a calculated one, made by putting other elements into a structure from the Materials Project or the Crystallography Open Database and relaxing it with the learned potential PET-OMat"}, "values": {"mean_charges_e": {"Sr": 1.04, "Ru": -0.2, "P": -0.82}, "mean_basin_volumes_Å3": {"Sr": 30.9, "Ru": 16.7, "P": 24.1}}, "ground_state": {"method": "r²SCAN+rVV10", "program": "our DFT code", "energy_above_hull_meV_per_atom": 25, "magnetic_order": "none"}, "run_times": {"this_property": ["Our DFT code, r²SCAN+rVV10 single point with Bader charges (6 atoms, 576 k-points): 22 s on 4 vCPUs (AMD EPYC)."]}}